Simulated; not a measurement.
{"formula": "Cr3Si4", "space_group": "I4/mmm", "property": "optical response and colour of a metal", "method": {"name": "r²SCAN", "program": "dft", "known_error": "In our tests on 21 metals, its reflectance near 633 nm missed the measured one by 4 percentage points in the median, but by 19 to 28 in copper, TiN and AuAl₂, and in an earlier test by 38 in VN."}, "notes": ["The spectrum is that of independent particles, without local fields or spin–orbit coupling. The free electrons' damping isn't calculated, but taken as 0.1 eV. The transitions between bands are smeared by 0.1 eV, and their lifetimes, which would smooth peaks and dips, are left out.", "A reflectance is a flat surface's at normal incidence, and the colour is that of its mirror reflection in daylight. They and ε are means over polarisations. The film is free-standing and has that mean ε, and the sunlight is AM1.5G. The sphere is far smaller than the wavelength, and a value for a range is a mean over photon energy. The dip is the lowest clear local minimum from 390 to 750 nm, and its place is only rough.", "The lowest plasmon is taken as the first energy at which ε₁ rises through zero with an ε₂ under 2, or under 5 if that zero is sharp. The strongest peak of energy loss can lie far higher. Over 8 eV ε₁ often grazes zero, so the plasmon can be many eV wide, and another zero could have counted. Its energy hasn't been tested against measurement.", "The remaining notes are on the crystal's structure and ground state.", "r²SCAN puts the magnetic metals Cr, Fe and Co too low in energy beside many of their compounds, so one that has been made can seem unstable, most of all where that element is among its competing phases."], "structure": {"cell": {"a": 3.023, "c": 17.748}, "sites": [["Cr", "2a", 0, 0, 0], ["Cr", "4e", 0, 0, 0.2906], ["Si", "4e", 0, 0, 0.1448], ["Si", "4e", 0, 0, 0.4312]], "relaxed_in": "r²SCAN", "starting_structure": "a calculated one from the Alexandria database"}, "values": {"unscreened_plasma_energy_of_free_electrons_eV": 2.33, "least_unscreened_plasma_energy_over_polarisations_eV": 1.71, "polarisation_of_plasmon_and_onset": "across c", "lowest_plasmon_eV": 21.87, "interband_onset_eV": null, "reflectance_percent": {"450 nm": 43, "550 nm": 43, "633 nm": 43, "650 nm": 44}, "permittivity_at_633_nm": {"ε1": 11, "ε2": 15}, "dip_in_reflectance": {"wavelength_nm": 550, "reflectance_percent": 43}, "interband_ε2": {"0.5 eV": 17, "0.75 eV": 20, "1 eV": 27, "1.25 eV": 33, "1.5 eV": 18, "2 eV": 14, "3 eV": 15, "5 eV": 21}, "colour_CIELAB": {"L*": 72, "a*": 0, "b*": 0, "C*": 0}, "sunlight_absorbed_by_an_opaque_piece_percent": 51, "daylight_through_a_10_nm_film_percent": 28, "width_of_hyperbolic_range_eV": 0.0, "absorption_of_a_small_sphere_in_water_um2_per_um3": {"400 to 700 nm": 8.1, "700 to 1350 nm": 4.3}, "mean_interband_ε2_from_800_to_2500_nm": 24}, "ground_state": {"method": "r²SCAN", "program": "dft", "energy_above_hull_meV_per_atom": 64, "magnetic_order": "none"}, "notes_on_the_results": {"notes": ["The DFT code found the electrons' ground state again for the spectrum, with its own PAW datasets, at the structure that an earlier build had relaxed. The spectrum's ε₁ includes, at each photon energy, the part from the empty bands above those that are summed, and from the atoms' cores where their datasets allow that.", "The free electrons' plasma energy is 2.33 eV (2.6 across c and 1.7 along c). The plasmon is given for light polarised across c, where the crystal conducts best. That polarisation's ε₁ first rises through zero at 0.52 eV, but with an ε₂ of 19 that is too damped to count as a plasmon. The lowest zero that is sharp, or has little loss, is the plasmon at 21.87 eV.", "Up to 8 eV, the mean ε₂ of the transitions between bands has local peaks of 36 at 1.2 eV, 23 at 3.5 eV and 24 at 5.2 eV. For light polarised across c, the ε₂ of the transitions between bands is already over 1 at 0.3 eV, the lowest energy that is looked at, so no onset is given. A clear window, in which it stays under 1 just above the plasmon, is looked for only where the plasmon lies under 5 eV.", "At 633 nm, depending on the polarisation, it reflects 41% across c and 48% along c, a contrast of 7 points.", "The absorption of a small sphere of it in water has no strong, clear peak between 0.5 and 5 eV, but rises to 24 μm² per μm³ by 5 eV. The sphere's plasmon needs ε₁ near −3.5 and a small ε₂.", "From 5.21 eV to 5.84 eV, ε₁ is negative for one polarisation and positive for another, and that is the widest of several such stretches. But to count as hyperbolic it has to be larger in size than ε₂ in both, and no such range is 0.05 eV wide. Within that stretch it comes nearest at 5.48 eV, where ε is −4.7 + 20i across c and 4.2 + 15i along c."]}, "run_times": {"this_property": ["r²SCAN single point with independent-particle optics (7 atoms, 800 k-points, 43 empty bands, k·p interpolation between 400 of the k-points): 50 s on 16 vCPUs (Intel Xeon)."]}}